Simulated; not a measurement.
{"material": "amorphous Ti₀.₈Si₀.₂O₂ on monolayer MoS₂", "family": "amorphous insulators on monolayer channels", "design": {"channel": "MoS2", "host": "Ti", "guest": "Si", "share": 0.2, "nitrogen": 0}, "what": "one periodic stack of amorphous Ti₀.₈Si₀.₂O₂ and monolayer MoS₂, with two interfaces", "formula": "Mo12Ti32H8O84S24Si8", "method": "A stack is periodic, with one perfect trigonal prismatic sheet of 12 formula units between the two faces of a film of the insulator. The film was melted and quenched alone by the learned potential PET-MAD, with every mass set to 25 u, and four hydrogens on each face, which extra anions balance (two H₂O in an oxide). Restraints kept it within 21 Å, the anions apart, and each hydrogen on an anion near its face. That potential, with D3's dispersion, laid the sheet on the film and set the stack's height. Then r²SCAN+rVV10 relaxed its atoms for up to about eight steps at Γ, and r²SCAN at one other k-point lined up the sheet and the film's middle by the potentials at their atoms. The insulator's edges are medians over 6 cells of the glass alone, which PET-MAD quenched and r²SCAN relaxed. They are from PBE0 with 1/ε∞ of exact exchange, in one snapshot of PET-MAD's zero-point and 300 K vibrations. The sheet is cut from the 2H crystal, as r²SCAN+rVV10 relaxes that. Its edges are the free sheet's in HSE06, each moved as spin–orbit coupling moves r²SCAN's. The code is our DFT code, but for the crystal, the spin–orbit shifts and the glass's ε∞, which are VASP's.", "check_against_measurements": {"summary": "This method failed its check, against 20 barriers for holes by photoemission on MoS₂ and WS₂ of one or more layers. A change of insulator was 1.31 eV off (root mean square), where 0.5 was allowed and predicting no change gives 1.28. The values were 1.0 eV off, and the worst, one each of TiO₂ and ZnO, 2.5 eV. Three changes of channel on silica were 0.95 eV off, against 0.57. Six conduction edges by internal photoemission were from 0.4 eV too low to 1.4 eV too high. These figures are from before hydrogen was tethered to the anions in the melt. The channel's gap, which the barrier for electrons subtracts, is unchecked, as are the density, the permittivity and the bonds.", "properties": {}}, "caveats": ["The barriers rest on the dipoles of the film's faces, which the potential and the assumed amount of hydrogen set, and the standard errors leave that out. The potential feels no long-range field, and nothing keeps a film unpolarised. So a stack's barriers are for the film's middle, between faces whose own can differ by 2 eV. An insulator that is grown on a sheet may meet it quite differently, and its screening of the sheet's gap isn't included.", "A stack has a gap if r²SCAN gives it over 0.3 eV at its one k-point. The others are averaged in, and the mean is unsound if they are the majority.", "By our own rule, a cell is partly crystallised if its cations' strongest Bragg peak is over half a perfect crystal's. Glassy ones have 0.15 to 0.4 of it, and some lie between.", "The hybrid's gaps of these glasses can miss those of real films by about 2 eV either way. Silica's is 9.9 eV against a measured 8.9 (Afanas'ev and Stesmans, 2000).", "The quick quench leaves defects in some films, such as molecules of water, or silicon with under four anions."], "against_photoemission": "This very pair wasn't compared. In the check's TiO₂ on monolayer MoS₂, the barrier for holes is within 0.1 eV of one group's measured value. In the check's TiO₂ on multilayer MoS₂, the barrier for holes is 2.49 eV above one group's measured value. Those two groups' measurements conflict by about 2.5 eV, once the calculated change with thickness is allowed for. This design may miss by another amount.", "this_stack": {"electron_barrier_ev": 0.913, "hole_barrier_ev": 2.255, "r2scan_gap_at_one_k_point_ev": 2.004}, "mean_of_all_stacks": {"electron_barrier_ev": 0.691, "hole_barrier_ev": 2.478, "percent_with_a_gap": 100.0}, "partly_crystallised": false, "strongest_bragg_peak_of_the_cations": 0.252, "closest_pair_across_without_hydrogen": {"atoms": "S–O", "angstrom": 2.87}, "hydrogens_on_no_anion": 0, "oxygens_with_two_or_more_hydrogens": 2, "silicons_with_under_four_anions": 0, "quench_ps": 14.1, "structure_from_learned_potential": {"lattice_angstrom": [[11.0, 0.0, 0.0], [-5.5, 9.526, 0.0], [0.0, 0.0, 27.092]], "sites_fractional": [["Mo", 0.1595, 0.6572, 0.0618], ["S", 0.8253, 0.3236, 0.005], ["S", 0.8257, 0.3226, 0.1196], ["Mo", 0.3257, 0.9901, 0.0623], ["S", 0.9916, 0.6565, 0.0048], ["S", 0.9934, 0.6594, 0.119], ["Mo", 0.1592, 0.1565, 0.0621], ["S", 0.8251, 0.8231, 0.0049], ["S", 0.8268, 0.8243, 0.1196], ["Mo", 0.3268, 0.4903, 0.0617], ["S", 0.9927, 0.1562, 0.0047], ["S", 0.9929, 0.157, 0.1194], ["Mo", 0.4927, 0.8232, 0.0622], ["S", 0.1595, 0.4902, 0.0045], ["S", 0.161, 0.4903, 0.1185], ["Mo", 0.4916, 0.3223, 0.0631], ["S", 0.1599, 0.9906, 0.0047], ["S", 0.159, 0.9903, 0.1194], ["Mo", 0.659, 0.6571, 0.0627], ["S", 0.3266, 0.323, 0.005], ["S", 0.3247, 0.3239, 0.1197], ["Mo", 0.8262, 0.99, 0.0622], ["S", 0.4936, 0.6572, 0.0047], ["S", 0.4916, 0.6565, 0.1196], ["Mo", 0.6591, 0.1566, 0.0624], ["S", 0.3264, 0.8242, 0.0047], ["S", 0.3255, 0.8234, 0.1195], ["Mo", 0.8259, 0.4899, 0.0629], ["S", 0.4927, 0.157, 0.0053], ["S", 0.4924, 0.1559, 0.12], ["Mo", 0.9926, 0.8244, 0.0618], ["S", 0.6582, 0.4888, 0.0065], ["S", 0.6592, 0.4905, 0.1205], ["Mo", 0.9924, 0.3228, 0.062], ["S", 0.6597, 0.9906, 0.005], ["S", 0.6597, 0.9904, 0.1195], ["Ti", 0.0804, 0.7399, 0.3352], ["O", 0.2352, 0.9541, 0.6764], ["O", 0.399, 0.1368, 0.4869], ["Ti", 0.343, 0.7539, 0.528], ["O", 0.7623, 0.2541, 0.3704], ["O", 0.658, 0.9783, 0.309], ["O", 0.4931, 0.778, 0.8754], ["O", 0.5234, 0.6264, 0.4104], ["Ti", 0.6881, 0.536, 0.8359], ["Ti", 0.7607, 0.6288, 0.3108], ["O", 0.8043, 0.459, 0.8377], ["Ti", 0.6098, 0.0833, 0.5827], ["O", 0.5178, 0.158, 0.3081], ["O", 0.5085, 0.5688, 0.8366], ["O", 0.2475, 0.1605, 0.3439], ["Ti", 0.909, 0.4669, 0.2609], ["O", 0.8905, 0.1371, 0.6746], ["Ti", 0.2462, 0.0746, 0.7251], ["O", 0.538, 0.4223, 0.5057], ["O", 0.314, 0.6043, 0.5784], ["O", 0.8991, 0.3764, 0.6546], ["Si", 0.0385, 0.9734, 0.5661], ["Ti", 0.7213, 0.8195, 0.5923], ["Ti", 0.0757, 0.785, 0.6896], ["O", 0.4251, 0.5251, 0.6366], ["O", 0.0305, 0.3203, 0.5067], ["O", 0.8208, 0.5752, 0.5553], ["Ti", 0.3567, 0.172, 0.6218], ["O", 0.0338, 0.2614, 0.3476], ["Ti", 0.3446, 0.0652, 0.3395], ["Ti", 0.5266, 0.0445, 0.7678], ["Ti", 0.144, 0.4488, 0.5591], ["Ti", 0.7217, 0.3855, 0.406], ["O", 0.0581, 0.9257, 0.7415], ["O", 0.7996, 0.7078, 0.8065], ["O", 0.1036, 0.3731, 0.7077], ["O", 0.699, 0.7535, 0.3012], ["O", 0.3001, 0.2892, 0.4471], ["Ti", 0.8374, 0.4949, 0.6741], ["O", 0.9447, 0.7704, 0.3163], ["O", 0.3203, 0.4473, 0.3575], ["Si", 0.1351, 0.3784, 0.7661], ["O", 0.4794, 0.1038, 0.6167], ["O", 0.23, 0.304, 0.7778], ["O", 0.6722, 0.1676, 0.8043], ["O", 0.2397, 0.8942, 0.3128], ["O", 0.3901, 0.0908, 0.7616], ["O", 0.7985, 0.2735, 0.2673], ["O", 0.909, 0.9088, 0.6062], ["O", 0.6089, 0.0324, 0.7117], ["O", 0.6601, 0.9627, 0.6168], ["Si", 0.3057, 0.9905, 0.4552], ["Ti", 0.6264, 0.7247, 0.4645], ["Si", 0.9933, 0.303, 0.6621], ["Ti", 0.307, 0.7075, 0.7485], ["O", 0.6499, 0.7687, 0.6618], ["O", 0.5419, 0.4586, 0.3027], ["O", 0.5281, 0.9565, 0.5309], ["O", 0.4226, 0.8579, 0.7877], ["O", 0.4552, 0.7117, 0.3259], ["O", 0.0698, 0.7328, 0.4027], ["Ti", 0.4345, 0.5221, 0.5678], ["O", 0.0203, 0.4481, 0.4169], ["O", 0.2651, 0.3746, 0.5372], ["O", 0.3154, 0.219, 0.6836], ["O", 0.7803, 0.9079, 0.7386], ["O", 0.5088, 0.562, 0.7293], ["Ti", 0.1916, 0.2679, 0.3762], ["Ti", 0.1361, 0.2375, 0.4926], ["Ti", 0.8242, 0.3466, 0.7938], ["O", 0.689, 0.4424, 0.6386], ["O", 0.0076, 0.6653, 0.6356], ["O", 0.0325, 0.0772, 0.5253], ["Ti", 0.6805, 0.1537, 0.3118], ["Si", 0.4971, 0.6371, 0.6794], ["Ti", 0.7246, 0.978, 0.6857], ["O", 0.0194, 0.6503, 0.4876], ["O", 0.7913, 0.538, 0.2594], ["O", 0.9924, 0.3401, 0.7954], ["O", 0.9826, 0.4723, 0.557], ["O", 0.3039, 0.8468, 0.4716], ["Si", 0.5919, 0.8125, 0.2935], ["O", 0.1894, 0.0594, 0.5918], ["O", 0.289, 0.6526, 0.3982], ["O", 0.0849, 0.3318, 0.6127], ["O", 0.8746, 0.6844, 0.7065], ["O", 0.8094, 0.7437, 0.4558], ["O", 0.0175, 0.8357, 0.5362], ["O", 0.6351, 0.6334, 0.5777], ["O", 0.4853, 0.6663, 0.5124], ["O", 0.6368, 0.8859, 0.4429], ["Si", 0.399, 0.6129, 0.3744], ["O", 0.0151, 0.5059, 0.2058], ["O", 0.804, 0.1725, 0.4581], ["O", 0.5418, 0.3902, 0.7969], ["O", 0.0526, 0.1982, 0.4293], ["O", 0.5374, 0.319, 0.4158], ["O", 0.1471, 0.7051, 0.7295], ["Ti", 0.6505, 0.4334, 0.5682], ["Ti", 0.9892, 0.7884, 0.4636], ["O", 0.0366, 0.5701, 0.3072], ["O", 0.1461, 0.9647, 0.4524], ["Ti", 0.1492, 0.6309, 0.4395], ["O", 0.8017, 0.4132, 0.7373], ["O", 0.6888, 0.5616, 0.9022], ["Ti", 0.4253, 0.4516, 0.7827], ["O", 0.2599, 0.5423, 0.7798], ["O", 0.771, 0.5354, 0.367], ["Ti", 0.701, 0.0057, 0.4948], ["O", 0.3746, 0.025, 0.4], ["O", 0.4472, 0.3368, 0.5902], ["O", 0.7402, 0.8811, 0.5269], ["O", 0.7868, 0.1459, 0.5489], ["O", 0.5381, 0.796, 0.2364], ["O", 0.6805, 0.2848, 0.5554], ["O", 0.2174, 0.7661, 0.5649], ["O", 0.2153, 0.588, 0.4949], ["Ti", 0.0126, 0.6605, 0.5609], ["Ti", 0.8474, 0.3165, 0.5148], ["Ti", 0.9364, 0.2684, 0.4019], ["O", 0.4047, 0.7119, 0.6955], ["Ti", 0.8636, 0.8064, 0.7508], ["O", 0.7862, 0.3988, 0.467], ["Si", 0.4466, 0.2975, 0.4665], ["H", 0.4624, 0.447, 0.3227], ["H", 0.6012, 0.8634, 0.2129], ["H", 0.533, 0.367, 0.2994], ["H", 0.1123, 0.578, 0.2053], ["H", 0.7582, 0.5485, 0.9194], ["H", 0.5026, 0.648, 0.852], ["H", 0.5814, 0.8493, 0.8886], ["H", 0.4735, 0.8198, 0.847]]}, "structure_after_r2scan": {"lattice_angstrom": [[11.0, 0.0, 0.0], [-5.5, 9.526, 0.0], [0.0, 0.0, 27.092]], "sites_fractional": [["Mo", 0.1679, 0.6246, 0.0596], ["S", 0.8345, 0.2911, 0.0026], ["S", 0.8347, 0.2906, 0.118], ["Mo", 0.3346, 0.9574, 0.06], ["S", 0.0003, 0.6237, 0.002], ["S", 0.0019, 0.6273, 0.1167], ["Mo", 0.1682, 0.1247, 0.0598], ["S", 0.8337, 0.7907, 0.0021], ["S", 0.8351, 0.7912, 0.1175], ["Mo", 0.3353, 0.4579, 0.0597], ["S", 0.0013, 0.1245, 0.0022], ["S", 0.0014, 0.1241, 0.1175], ["Mo", 0.5008, 0.7903, 0.0599], ["S", 0.1679, 0.4574, 0.0022], ["S", 0.169, 0.4581, 0.1171], ["Mo", 0.501, 0.2902, 0.0605], ["S", 0.1688, 0.9585, 0.002], ["S", 0.1676, 0.9576, 0.1173], ["Mo", 0.668, 0.6243, 0.0601], ["S", 0.3356, 0.2911, 0.0023], ["S", 0.3341, 0.291, 0.1177], ["Mo", 0.8348, 0.9576, 0.0598], ["S", 0.502, 0.6243, 0.0021], ["S", 0.5012, 0.6241, 0.1176], ["Mo", 0.668, 0.1244, 0.0602], ["S", 0.3347, 0.7911, 0.0021], ["S", 0.3341, 0.7904, 0.1176], ["Mo", 0.8351, 0.4575, 0.0605], ["S", 0.5015, 0.1245, 0.0026], ["S", 0.5009, 0.1234, 0.118], ["Mo", 0.0012, 0.7918, 0.0593], ["S", 0.6678, 0.4559, 0.0037], ["S", 0.6681, 0.4577, 0.1182], ["Mo", 0.0012, 0.2908, 0.06], ["S", 0.6676, 0.9577, 0.0024], ["S", 0.6679, 0.957, 0.1176], ["Ti", 0.077, 0.7426, 0.335], ["O", 0.237, 0.9568, 0.6776], ["O", 0.3993, 0.1434, 0.4867], ["Ti", 0.3423, 0.7577, 0.5282], ["O", 0.7596, 0.2585, 0.371], ["O", 0.6592, 0.9823, 0.3102], ["O", 0.4835, 0.7935, 0.8792], ["O", 0.5175, 0.6282, 0.4159], ["Ti", 0.6872, 0.5538, 0.8376], ["Ti", 0.7618, 0.6336, 0.3079], ["O", 0.8016, 0.4754, 0.8392], ["Ti", 0.6089, 0.095, 0.582], ["O", 0.5153, 0.1623, 0.3091], ["O", 0.5091, 0.5936, 0.8378], ["O", 0.2444, 0.162, 0.3456], ["Ti", 0.9098, 0.4699, 0.261], ["O", 0.8871, 0.1507, 0.6752], ["Ti", 0.246, 0.081, 0.7235], ["O", 0.5403, 0.4284, 0.504], ["O", 0.3069, 0.6117, 0.5811], ["O", 0.9033, 0.3942, 0.6567], ["Si", 0.0355, 0.9825, 0.5666], ["Ti", 0.7181, 0.8277, 0.5932], ["Ti", 0.0706, 0.7932, 0.6901], ["O", 0.4211, 0.5343, 0.6396], ["O", 0.0271, 0.3285, 0.5073], ["O", 0.8177, 0.583, 0.5537], ["Ti", 0.3567, 0.1858, 0.6204], ["O", 0.0333, 0.2663, 0.3479], ["Ti", 0.3417, 0.0671, 0.3399], ["Ti", 0.5272, 0.0605, 0.7677], ["Ti", 0.1384, 0.456, 0.56], ["Ti", 0.7173, 0.39, 0.4044], ["O", 0.056, 0.9369, 0.74], ["O", 0.8015, 0.7245, 0.807], ["O", 0.1041, 0.3823, 0.7093], ["O", 0.7011, 0.7593, 0.2961], ["O", 0.298, 0.2951, 0.4481], ["Ti", 0.831, 0.5051, 0.6747], ["O", 0.9446, 0.7776, 0.3164], ["O", 0.3203, 0.4526, 0.3598], ["Si", 0.1328, 0.3968, 0.7681], ["O", 0.4782, 0.1165, 0.6161], ["O", 0.2285, 0.3257, 0.7824], ["O", 0.67, 0.181, 0.8056], ["O", 0.2371, 0.8967, 0.3129], ["O", 0.3906, 0.107, 0.7616], ["O", 0.7962, 0.2774, 0.2689], ["O", 0.9064, 0.919, 0.6071], ["O", 0.606, 0.0472, 0.7108], ["O", 0.6581, 0.9725, 0.6165], ["Si", 0.305, 0.9965, 0.4555], ["Ti", 0.6274, 0.7336, 0.4678], ["Si", 0.9935, 0.3165, 0.6637], ["Ti", 0.3032, 0.7245, 0.7486], ["O", 0.645, 0.7788, 0.662], ["O", 0.5409, 0.4639, 0.301], ["O", 0.5277, 0.9672, 0.5306], ["O", 0.421, 0.8743, 0.7873], ["O", 0.4635, 0.7168, 0.3296], ["O", 0.0667, 0.7369, 0.4028], ["Ti", 0.4294, 0.5327, 0.5713], ["O", 0.0208, 0.4549, 0.4175], ["O", 0.2635, 0.3863, 0.5376], ["O", 0.3114, 0.2258, 0.6822], ["O", 0.7764, 0.9188, 0.7378], ["O", 0.5064, 0.5798, 0.732], ["Ti", 0.1909, 0.2726, 0.3774], ["Ti", 0.1357, 0.2482, 0.4936], ["Ti", 0.8181, 0.3618, 0.7951], ["O", 0.6847, 0.4487, 0.6378], ["O", 0.9995, 0.6758, 0.6355], ["O", 0.0295, 0.0867, 0.5258], ["Ti", 0.6772, 0.1563, 0.3126], ["Si", 0.4925, 0.6503, 0.6815], ["Ti", 0.7216, 0.9912, 0.6854], ["O", 0.0188, 0.6591, 0.4883], ["O", 0.7942, 0.544, 0.2571], ["O", 0.9888, 0.3599, 0.7963], ["O", 0.9791, 0.4808, 0.5576], ["O", 0.3012, 0.8523, 0.4729], ["Si", 0.5914, 0.8165, 0.2936], ["O", 0.1869, 0.0669, 0.5923], ["O", 0.2887, 0.6597, 0.3991], ["O", 0.0826, 0.3403, 0.6138], ["O", 0.8687, 0.6939, 0.7071], ["O", 0.8071, 0.7509, 0.4567], ["O", 0.0141, 0.8444, 0.5369], ["O", 0.6306, 0.64, 0.5785], ["O", 0.4812, 0.6805, 0.5166], ["O", 0.6368, 0.8912, 0.4438], ["Si", 0.3994, 0.6178, 0.3774], ["O", 0.0154, 0.4964, 0.2068], ["O", 0.8025, 0.179, 0.4582], ["O", 0.5387, 0.4083, 0.8], ["O", 0.0518, 0.2071, 0.4301], ["O", 0.5327, 0.3224, 0.414], ["O", 0.1355, 0.7087, 0.7304], ["Ti", 0.6494, 0.4455, 0.5663], ["Ti", 0.9884, 0.7959, 0.4639], ["O", 0.0329, 0.5704, 0.3088], ["O", 0.1454, 0.9714, 0.4525], ["Ti", 0.147, 0.6378, 0.4395], ["O", 0.7894, 0.4223, 0.7383], ["O", 0.6842, 0.5817, 0.9034], ["Ti", 0.4225, 0.471, 0.7864], ["O", 0.2562, 0.562, 0.7806], ["O", 0.7692, 0.5397, 0.3647], ["Ti", 0.7012, 0.0149, 0.4953], ["O", 0.374, 0.027, 0.4004], ["O", 0.4431, 0.3506, 0.5894], ["O", 0.7389, 0.8878, 0.5275], ["O", 0.7863, 0.1546, 0.549], ["O", 0.523, 0.7982, 0.2388], ["O", 0.6789, 0.2932, 0.5541], ["O", 0.2114, 0.7697, 0.5655], ["O", 0.2141, 0.5948, 0.4955], ["Ti", 0.0143, 0.6723, 0.5619], ["Ti", 0.8449, 0.3267, 0.5143], ["Ti", 0.9363, 0.2752, 0.4015], ["O", 0.4007, 0.7269, 0.6953], ["Ti", 0.8613, 0.819, 0.7507], ["O", 0.7846, 0.4065, 0.4653], ["Si", 0.4459, 0.3034, 0.4656], ["H", 0.4632, 0.4532, 0.3217], ["H", 0.5845, 0.8475, 0.2117], ["H", 0.5302, 0.3713, 0.2975], ["H", 0.1164, 0.5522, 0.2056], ["H", 0.7551, 0.5749, 0.9223], ["H", 0.5017, 0.6706, 0.8546], ["H", 0.5672, 0.865, 0.8952], ["H", 0.4666, 0.8382, 0.8511]]}, "definitions": "The barrier for holes is the channel's valence edge less the insulator's, and that for electrons is the insulator's conduction edge less the channel's. By our own rule, the glass's valence edge passes over one filled level for every 20 anions, which in oxides usually puts it 0.2 to 0.7 eV under the highest, and with nitrogen can put it further. Its conduction edge passes over up to as many empty levels that are spread over fewer than ten atoms.", "run_times": ["r²SCAN and HSE06 on the channel in our DFT code, 2 runs (3 to 12 atoms): 8 to 30 s each on 16 vCPUs (AMD EPYC, Intel Xeon).", "melt, quench and vibrations of the glass with PET-MAD, 6 runs (105 atoms): 2,420 to 3,205 s each on 4 vCPUs (AMD EPYC).", "r²SCAN relaxation of the glass in our DFT code, 6 runs (105 atoms): 201 to 1,240 s each on 16 vCPUs (AMD EPYC, Intel Xeon).", "levels of the glass in our DFT code, once with HSE06 and twice with dielectric-dependent PBE0, 6 runs (105 atoms): 332 to 901 s each on 16 vCPUs (AMD EPYC, Intel Xeon).", "melt and quench of the film with PET-MAD, 16 runs (132 atoms): 990 to 1,675 s each on 4 vCPUs (AMD EPYC, Intel Xeon).", "relaxation of the sheet on the film with PET-MAD and D3, 16 runs (168 atoms): 290 to 605 s each on 4 vCPUs (AMD EPYC, Intel Xeon).", "r²SCAN+rVV10 relaxation of the stack in our DFT code, 16 runs (168 atoms): 79 to 251 s each on 16 vCPUs (AMD EPYC, Intel Xeon)."]}